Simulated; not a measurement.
{"formula": "Ba2Zn4Al3Sn", "space_group": "P-4m2", "property": "Bader charges", "method": {"name": "r²SCAN, with Bader's analysis of the density", "program": "our DFT code", "known_error": "In our tests on over 100 crystals, our DFT code's and VASP's mean charges of an element differed by 0.01 e in the median, and by about 0.3 e at most, in perchlorates, where our DFT code's match a calculation with all the electrons."}, "notes": ["Sites are numbered by element in the order of the structure's list, and are given only where an element's atoms differ by 0.05 e or more.", "A Bader charge is not an oxidation state: in a salt it's usually smaller, and in an alloy it also counts how the atoms share the space.", "Our own script averages the atoms' charges, and gives any maximum of the density on a bond between two like atoms of a non-metal or metalloid to those atoms.", "Electrons between the atoms, as in an electride, count as an atom's unless the density has a maximum there.", "The values leave out spin–orbit coupling."], "values": {"mean_charges_e": {"Ba": 1.18, "Zn": -0.7, "Al": 0.31, "Sn": -0.49}, "charges_of_unlike_sites_e": {"Zn1": -0.77, "Zn2": -0.77, "Zn3": -0.64, "Al1": 0.23, "Al2": 0.35}, "mean_basin_volumes_Å3": {"Ba": 26.6, "Zn": 22.9, "Al": 19.4, "Sn": 28.9}}, "structure": {"cell": {"a": 4.554, "c": 11.189}, "sites": [["Ba", "2g", 0, 0.5, 0.2435], ["Zn", "1a", 0, 0, 0], ["Zn", "1b", 0.5, 0.5, 0], ["Zn", "2g", 0, 0.5, 0.6419], ["Al", "1c", 0.5, 0.5, 0.5], ["Al", "2g", 0, 0.5, 0.8801], ["Sn", "1d", 0, 0, 0.5]], "relaxed_in": "r²SCAN", "starting_structure": "a calculated one from the Alexandria database"}, "ground_state": {"method": "r²SCAN", "program": "our DFT code", "energy_above_hull_meV_per_atom": 74, "magnetic_order": "none"}, "run_times": {"this_property": ["Our DFT code, r²SCAN single point with Bader charges (10 atoms, 384 k-points): 40 s on 4 vCPUs (AMD EPYC)."]}}